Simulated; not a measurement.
{"material": "amorphous SiO₂/largely crystalline HfO₂ with an oxide layer of 75% Ti and 25% Eu", "family": "dipole layers between amorphous silica and largely crystalline hafnia", "design": {"dopant": "Eu", "codopant": "Ti", "share": 75}, "added_cations_1e14_per_cm2": {"Eu": 1.81, "Ti": 5.44}, "method": "Learned potentials made this structure. NEP89 quenched the two films, and PET-MAD relaxed them, and then, with every mass set to 25 u, melted the middle of the stack at 5000 K, held it at 3200 K for 4.5 ps, cooled it to 1400 K in 9 ps and then to 100 K, and relaxed it. r²SCAN in VASP at 420 eV (PAW, Γ point, dipole correction) then relaxed it for up to 12 steps, towards 0.12 eV/Å. Atoms tagged 0 stayed where the potentials put them, and those tagged 2 moved as one body. A threshold shift is the vacuum step of a blank, which is the same stack with a layer of HfO₂, less this stack's. The learned potential is poor for open 4f shells, so it melted Y in place of Eu, and only the DFT relaxation tells the two apart. There Eu is trivalent, with its 4f electrons held in the core, so their levels are left out of the gap. Our DFT code has no PAW file of Eu, Gd or Yb with 4f in the core, so VASP calculated these cells. The undoped ones are our DFT code's.", "check_against_measurements": "This method missed its check: for six elements, differences between mean shifts were 0.32 V off, where 0.25 was allowed and predicting no change gives 0.44. That supports a large change's direction, and not its size. The other quantities are unchecked. No measured shift was compared for Eu. Measured with Ti alone, in other stacks: about +0.25 V for 1 nm of its oxide (Maeng et al., Applied Physics Letters 96, 082905, 2010).", "limits": "There is no silicon channel, gate metal or fixed charge, and the layer was put at the interface by hand. The potentials have no explicit long-range electrostatics. PET-MAD's energies favour large dipoles more than r²SCAN's do, so it probably exaggerates differences between layers. The slab's free faces can set its gap. The melt's height is fixed by an assumed volume for each oxide, which the added thickness mostly repeats.", "note": "This is one small glass. Its step scatters from glass to glass by 0.6 to 1.2 V, depending on the layer, so only the mean of many is a prediction. A state's shares are of its weight inside VASP's PAW spheres, and another division would give other shares.", "zero_of_the_shifts": "The blank only adds HfO₂ to HfO₂, which should shift nothing, yet its vacuum step lies 0.26 ± 0.05 V from that of the stack with no layer, for an unknown cause. So the zero of these shifts is unsure by about that much, and those from the blank were mostly more negative than the measured ones. This layer's mean shift is negative from the blank and positive from the stack with no layer, so the calculation doesn't show which way it moves a threshold.", "threshold_shift_of_all_cells_V": {"mean": -0.197, "standard_error": 0.057, "cells": 125, "mean_from_the_stack_with_no_layer": 0.061}, "r2SCAN": {"vacuum_step_hafnia_less_silica_eV": -2.316, "slab_gap_eV": 2.343, "highest_filled_state_shares": {"Si": 0.01, "O": 0.92, "Hf": 0.0, "Ti": 0.0, "Eu": 0.06}, "lowest_empty_state_shares": {"Si": 0.0, "O": 0.07, "Hf": 0.04, "Ti": 0.88, "Eu": 0.0}, "threshold_shift_V": 0.532, "largest_force_left_eV_per_angstrom": 0.069, "dopants": {"Eu": {"effective_coordination_number": 4.7, "oxygen_bond_angstrom": 2.245, "share_of_its_oxygens_on_Si": 0.82, "share_of_its_oxygens_on_Hf": 0.27}, "Ti": {"effective_coordination_number": 4.56, "oxygen_bond_angstrom": 1.889, "share_of_its_oxygens_on_Si": 0.39, "share_of_its_oxygens_on_Hf": 0.75}}, "Si_O_Si_bridges": 38, "oxygens_on_one_Si": 20, "O_O_bonds": 0}, "structure_from_the_learned_potentials": {"cell_angstrom": [10.5, 10.5, 29.0], "elements": "Si Si Si O O Si O Si O O O O O Si O Si O Si O O O Si O O Si O O O O O Si Si Si O Si Si O Si O O O O Si O Si O O O O O Si Si O O O Si Si O O O Si O O Si O O O O O O O O O O Hf O Hf Hf Hf O O Hf O O O O O O Hf Hf O Hf Hf O O Hf Hf O O Hf Hf Hf O O O Hf O Hf O Hf Hf O O O O O Hf O O Hf O O O O O O O O O O Hf O O O O O Hf O O Hf O O O Hf O Ti Ti Ti O Ti Ti O Eu O O O O O O O O O Ti Eu O O O", "tags": "01111111100001010101110111110010001100111110011111000000000100001001011121112222112112211221212212122121211122121112112211112121121122212122222111111111111111111111111", "positions_angstrom": [[6.223, 4.49, 6.48], [6.516, 4.286, 9.576], [8.582, 3.003, 11.055], [3.434, 0.809, 12.659], [8.184, 9.442, 12.762], [0.953, 5.831, 10.617], [1.111, 4.77, 9.389], [9.224, 8.272, 12.351], [9.91, 6.292, 10.327], [4.187, 0.811, 5.829], [7.568, 8.087, 5.931], [6.368, 3.982, 8.008], [7.666, 4.291, 5.732], [3.637, 5.578, 14.284], [9.73, 7.758, 7.412], [4.786, 1.331, 11.95], [4.166, 2.169, 8.024], [9.085, 9.903, 16.029], [9.373, 4.705, 7.666], [8.694, 4.488, 11.78], [3.854, 10.197, 15.248], [2.799, 9.817, 12.451], [4.89, 8.663, 6.284], [1.649, 9.606, 13.594], [5.33, 9.62, 15.318], [7.508, 5.57, 9.712], [8.038, 7.158, 11.826], [6.433, 9.37, 10.396], [3.679, 10.112, 8.123], [10.27, 10.38, 7.14], [6.906, 9.451, 8.913], [9.988, 9.17, 8.154], [6.169, 7.696, 6.74], [6.127, 0.39, 8.305], [8.5, 5.87, 10.925], [5.319, 4.418, 12.231], [9.416, 6.224, 5.383], [9.2, 7.764, 5.877], [9.675, 3.082, 9.871], [1.095, 5.298, 12.132], [2.422, 6.682, 14.318], [10.231, 8.756, 11.186], [1.163, 8.702, 10.358], [8.571, 9.499, 8.831], [10.389, 3.931, 8.679], [4.261, 5.512, 12.813], [8.638, 1.856, 12.183], [7.145, 2.959, 10.291], [1.799, 7.202, 10.446], [7.565, 2.532, 14.73], [9.216, 4.729, 6.036], [3.746, 9.859, 6.503], [6.428, 7.874, 8.364], [5.076, 3.48, 5.874], [2.205, 9.547, 5.962], [0.645, 10.102, 5.806], [0.906, 2.618, 6.137], [0.977, 9.071, 8.774], [0.717, 1.18, 5.335], [5.328, 4.711, 10.615], [3.995, 2.358, 6.403], [5.842, 6.102, 6.442], [2.51, 2.918, 6.011], [4.596, 0.791, 8.786], [4.542, 1.12, 10.356], [0.59, 2.769, 7.757], [10.373, 3.712, 5.46], [2.07, 9.84, 10.995], [10.183, 8.895, 5.111], [7.695, 5.15, 15.98], [3.937, 8.717, 12.406], [6.596, 4.772, 13.191], [9.725, 4.732, 22.066], [6.485, 6.318, 18.096], [0.556, 5.84, 13.984], [6.074, 0.948, 18.259], [0.976, 0.597, 22.359], [6.225, 8.506, 23.456], [2.721, 3.259, 23.459], [6.225, 9.979, 22.067], [6.767, 3.321, 17.826], [9.689, 2.504, 19.8], [6.224, 2.007, 21.874], [9.865, 1.016, 18.531], [4.477, 6.114, 20.296], [4.473, 1.962, 23.832], [0.975, 1.967, 23.832], [1.088, 0.756, 20.246], [8.002, 4.898, 18.289], [9.724, 3.261, 23.459], [2.726, 9.982, 22.073], [9.87, 7.362, 19.755], [6.222, 3.258, 23.458], [9.729, 4.43, 14.283], [0.975, 7.215, 23.832], [9.728, 8.51, 23.46], [4.494, 10.131, 18.432], [2.725, 2.01, 21.873], [5.808, 8.351, 14.444], [4.474, 0.596, 22.358], [4.472, 5.844, 22.352], [6.141, 2.443, 19.717], [6.228, 7.256, 21.87], [7.921, 3.629, 19.988], [7.97, 1.963, 23.83], [1.895, 10.096, 15.447], [5.459, 9.084, 16.875], [2.711, 2.182, 19.615], [7.976, 7.213, 23.825], [0.974, 5.849, 22.356], [6.079, 7.287, 19.767], [0.971, 4.41, 23.885], [1.039, 3.391, 19.855], [0.962, 6.029, 20.157], [8.394, 8.464, 16.031], [4.473, 4.404, 23.88], [0.898, 4.801, 18.186], [4.249, 8.445, 19.391], [9.731, 2.012, 21.875], [2.725, 8.508, 23.458], [4.402, 6.117, 15.638], [7.996, 6.368, 20.166], [4.418, 0.752, 20.182], [6.405, 0.307, 15.021], [7.973, 4.405, 23.881], [7.927, 1.016, 20.211], [9.727, 9.982, 22.072], [4.375, 3.266, 19.677], [1.217, 8.538, 19.475], [6.224, 4.729, 22.066], [2.754, 7.162, 19.788], [0.14, 9.889, 16.649], [4.476, 7.211, 23.825], [2.723, 7.259, 21.872], [9.735, 7.261, 21.873], [2.286, 3.292, 17.66], [7.973, 5.844, 22.354], [6.752, 9.116, 19.29], [2.722, 4.732, 22.07], [7.974, 0.594, 22.359], [4.477, 9.652, 23.883], [7.973, 9.654, 23.884], [0.977, 9.658, 23.889], [6.559, 1.879, 16.39], [9.686, 3.69, 18.063], [7.979, 10.355, 18.777], [7.835, 0.721, 13.439], [2.606, 6.724, 16.36], [6.103, 0.53, 12.493], [7.965, 4.276, 14.401], [0.694, 10.232, 18.704], [9.386, 9.172, 19.046], [6.66, 7.142, 16.065], [2.399, 8.422, 16.642], [4.915, 2.879, 12.409], [2.924, 4.161, 14.664], [1.827, 1.572, 15.476], [1.035, 5.674, 16.198], [9.715, 6.189, 18.192], [4.645, 2.278, 16.17], [2.596, 0.429, 18.193], [9.161, 0.259, 14.645], [2.942, 2.834, 15.962], [6.009, 8.591, 12.221], [9.995, 7.425, 13.5], [2.655, 6.058, 18.126], [8.105, 0.39, 16.966]]}, "structure_after_r2SCAN": {"cell_angstrom": [10.5, 10.5, 29.0], "elements": "Si Si Si O O Si O Si O O O O O Si O Si O Si O O O Si O O Si O O O O O Si Si Si O Si Si O Si O O O O Si O Si O O O O O Si Si O O O Si Si O O O Si O O Si O O O O O O O O O O Hf O Hf Hf Hf O O Hf O O O O O O Hf Hf O Hf Hf O O Hf Hf O O Hf Hf Hf O O O Hf O Hf O Hf Hf O O O O O Hf O O Hf O O O O O O O O O O Hf O O O O O Hf O O Hf O O O Hf O Ti Ti Ti O Ti Ti O Eu O O O O O O O O O Ti Eu O O O", "tags": "01111111100001010101110111110010001100111110011111000000000100001001011121112222112112211221212212122121211122121112112211112121121122212122222111111111111111111111111", "positions_angstrom": [[6.223, 4.49, 6.48], [6.501, 4.317, 9.568], [8.559, 3.022, 11.053], [3.37, 0.91, 12.619], [8.134, 9.454, 12.775], [0.95, 5.849, 10.612], [1.112, 4.766, 9.406], [9.196, 8.299, 12.348], [9.914, 6.313, 10.306], [4.187, 0.811, 5.829], [7.568, 8.087, 5.931], [6.368, 3.982, 8.008], [7.666, 4.291, 5.732], [3.632, 5.638, 14.314], [9.73, 7.758, 7.412], [4.75, 1.392, 11.935], [4.166, 2.169, 8.024], [9.055, 10.063, 16.073], [9.373, 4.705, 7.666], [8.678, 4.511, 11.773], [3.726, 10.288, 15.101], [2.712, 9.927, 12.439], [4.89, 8.663, 6.284], [1.52, 9.758, 13.556], [5.224, 9.804, 15.284], [7.508, 5.589, 9.696], [8.049, 7.166, 11.814], [6.437, 9.397, 10.41], [3.679, 10.112, 8.123], [10.27, 10.38, 7.14], [6.908, 9.458, 8.916], [9.988, 9.17, 8.154], [6.169, 7.696, 6.74], [6.127, 0.39, 8.305], [8.508, 5.886, 10.902], [5.319, 4.482, 12.234], [9.416, 6.224, 5.383], [9.2, 7.764, 5.877], [9.656, 3.092, 9.874], [1.06, 5.342, 12.148], [2.371, 6.683, 14.313], [10.223, 8.767, 11.201], [1.152, 8.722, 10.356], [8.571, 9.499, 8.831], [10.389, 3.931, 8.679], [4.268, 5.587, 12.842], [8.582, 1.876, 12.193], [7.111, 2.995, 10.308], [1.798, 7.225, 10.46], [7.5, 2.684, 14.834], [9.216, 4.729, 6.036], [3.746, 9.859, 6.503], [6.428, 7.874, 8.364], [5.076, 3.48, 5.874], [2.205, 9.547, 5.962], [0.645, 10.102, 5.806], [0.906, 2.618, 6.137], [0.977, 9.071, 8.774], [0.717, 1.18, 5.335], [5.328, 4.794, 10.624], [3.995, 2.358, 6.403], [5.842, 6.102, 6.442], [2.51, 2.918, 6.011], [4.596, 0.791, 8.786], [4.537, 1.146, 10.35], [0.59, 2.769, 7.757], [10.373, 3.712, 5.46], [2.03, 9.9, 10.965], [10.183, 8.895, 5.111], [7.702, 5.297, 16.039], [3.814, 8.784, 12.448], [6.588, 4.859, 13.201], [9.661, 5.013, 22.102], [6.459, 6.481, 18.167], [0.512, 5.884, 13.97], [6.093, 1.128, 18.369], [0.912, 0.878, 22.394], [6.161, 8.787, 23.491], [2.657, 3.54, 23.494], [6.161, 10.26, 22.102], [6.722, 3.472, 17.821], [9.657, 2.7, 19.833], [6.16, 2.288, 21.909], [9.769, 1.211, 18.571], [4.407, 6.354, 20.344], [4.409, 2.243, 23.867], [0.911, 2.248, 23.867], [0.995, 1.027, 20.285], [7.961, 5.034, 18.254], [9.661, 3.542, 23.494], [2.662, 10.263, 22.108], [9.801, 7.552, 19.791], [6.158, 3.539, 23.493], [9.718, 4.468, 14.305], [0.911, 7.496, 23.867], [9.664, 8.791, 23.496], [4.476, 10.354, 18.507], [2.661, 2.291, 21.908], [5.755, 8.522, 14.457], [4.41, 0.876, 22.393], [4.408, 6.125, 22.387], [6.106, 2.664, 19.751], [6.164, 7.537, 21.905], [7.875, 3.844, 19.988], [7.907, 2.244, 23.865], [1.801, 10.22, 15.399], [5.322, 9.363, 16.879], [2.659, 2.4, 19.649], [7.912, 7.494, 23.86], [0.91, 6.13, 22.391], [6.028, 7.481, 19.806], [0.907, 4.69, 23.92], [0.988, 3.623, 19.892], [0.907, 6.275, 20.227], [8.407, 8.607, 16.12], [4.409, 4.685, 23.915], [0.841, 4.978, 18.226], [4.184, 8.635, 19.372], [9.667, 2.293, 21.91], [2.662, 8.789, 23.494], [4.366, 6.258, 15.655], [7.945, 6.632, 20.246], [4.364, 0.984, 20.239], [6.328, 0.473, 15.017], [7.909, 4.686, 23.916], [7.876, 1.241, 20.284], [9.663, 10.263, 22.107], [4.334, 3.462, 19.693], [1.16, 8.742, 19.478], [6.16, 5.01, 22.102], [2.692, 7.377, 19.821], [0.1, 10.098, 16.718], [4.412, 7.492, 23.86], [2.66, 7.54, 21.907], [9.671, 7.542, 21.908], [2.24, 3.447, 17.74], [7.91, 6.125, 22.389], [6.662, 9.308, 19.313], [2.658, 5.013, 22.105], [7.91, 0.875, 22.394], [4.413, 9.933, 23.918], [7.909, 9.935, 23.919], [0.913, 9.939, 23.924], [6.52, 1.967, 16.446], [9.656, 3.851, 18.091], [7.915, 10.566, 18.838], [7.758, 0.721, 13.402], [2.545, 6.832, 16.36], [6.049, 0.573, 12.498], [7.944, 4.383, 14.45], [0.639, 10.429, 18.725], [9.328, 9.367, 19.111], [6.633, 7.311, 16.1], [2.259, 8.537, 16.541], [4.917, 2.942, 12.4], [3.029, 4.187, 14.732], [1.755, 1.69, 15.535], [0.992, 5.737, 16.212], [9.675, 6.346, 18.253], [4.55, 2.19, 16.403], [2.556, 0.6, 18.277], [9.104, 0.356, 14.664], [2.91, 2.898, 16.072], [5.89, 8.457, 12.178], [9.949, 7.462, 13.528], [2.559, 6.262, 18.168], [8.038, 0.528, 16.993]]}, "run_times": ["melt and quench of 2 cells with the learned potential PET-MAD, 64 runs (167 atoms): 2,162 to 5,588 s each on 4 vCPUs (AMD EPYC, Intel Xeon).", "r²SCAN relaxation in VASP, 128 runs (167 atoms): 905 to 18,581 s each on 16 vCPUs (AMD EPYC, Intel Xeon).", "HSE06 single point in VASP, 4 runs (167 atoms): 1,545 to 2,309 s each on 16 vCPUs (AMD EPYC)."]}